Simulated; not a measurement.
{"material": "amorphous SiO₂/largely crystalline HfO₂ with an oxide layer of 75% Ag and 25% Sr", "family": "dipole layers between amorphous silica and largely crystalline hafnia", "design": {"dopant": "Ag", "codopant": "Sr", "share": 25}, "added_cations_1e14_per_cm2": {"Ag": 5.44, "Sr": 1.81}, "method": "Learned potentials made this structure. NEP89 quenched the two films, and PET-MAD relaxed them, and then, with every mass set to 25 u, melted the middle of the stack at 5000 K, held it at 3200 K for 4.5 ps, cooled it to 1400 K in 9 ps and then to 100 K, and relaxed it. r²SCAN at 500 eV (PAW, Γ point, dipole correction) then relaxed it for up to 12 steps, towards 0.12 eV/Å. Atoms tagged 0 stayed where the potentials put them, and those tagged 2 moved as one body. The undoped stacks' and crystalline oxides' values were calculated beforehand in the DFT code, with the same PAW files. A threshold shift is the vacuum step of a blank, which is the same stack with a layer of HfO₂, less this stack's.", "check_against_measurements": "This method missed its check: for six elements, differences between mean shifts were 0.32 V off, where 0.25 was allowed and predicting no change gives 0.44. That supports a large change's direction, and not its size. The other quantities are unchecked. No measured shift was compared for Ag. Measured with Sr alone, in other stacks: the most negative of five caps of unknown dose (Kirsch et al., Applied Physics Letters, 2008), whose shifts were 0.25 to 0.6 V in size (Sivasubramani et al., VLSI Symposium 2007).", "limits": "There is no silicon channel, gate metal or fixed charge, and the layer was put at the interface by hand. The potentials have no explicit long-range electrostatics. PET-MAD's energies favour large dipoles more than r²SCAN's do, so it probably exaggerates differences between layers. The slab's free faces can set its gap. The melt's height is fixed by an assumed volume for each oxide, which the added thickness mostly repeats.", "note": "This is one small glass. Its step scatters from glass to glass by 0.6 to 1.2 V, depending on the layer, so only the mean of many is a prediction. A state's shares are as the DFT code divides it among the atoms, and another division would give other shares.", "zero_of_the_shifts": "The blank only adds HfO₂ to HfO₂, which should shift nothing, yet its vacuum step lies 0.26 ± 0.05 V from that of the stack with no layer, for an unknown cause. So the zero of these shifts is unsure by about that much, and those from the blank were mostly more negative than the measured ones.", "threshold_shift_of_all_cells_V": {"mean": -1.051, "standard_error": 0.075, "cells": 123, "mean_from_the_stack_with_no_layer": -0.787}, "r2SCAN": {"vacuum_step_hafnia_less_silica_eV": -0.529, "slab_gap_eV": 1.692, "highest_filled_state_shares": {"O": 0.5, "Si": 0.0, "Hf": 0.03, "Sr": 0.0, "Ag": 0.47}, "lowest_empty_state_shares": {"O": 0.35, "Si": 0.01, "Hf": 0.03, "Sr": 0.01, "Ag": 0.6}, "threshold_shift_V": -0.84, "largest_force_left_eV_per_angstrom": 0.081, "dopants": {"Ag": {"effective_coordination_number": 2.59, "oxygen_bond_angstrom": 2.205, "share_of_its_oxygens_on_Si": 0.17, "share_of_its_oxygens_on_Hf": 0.83}, "Sr": {"effective_coordination_number": 5.11, "oxygen_bond_angstrom": 2.491, "share_of_its_oxygens_on_Si": 0.55, "share_of_its_oxygens_on_Hf": 0.55}}, "Si_O_Si_bridges": 46, "oxygens_on_one_Si": 5, "O_O_bonds": 0}, "structure_from_the_learned_potentials": {"cell_angstrom": [10.5, 10.5, 29.0], "elements": "O O Si O O O O Si Si O O Si O O O Si O O Si Si Si O O Si O O O Si O O Si Si O O O O O Si Si O O O Si Si O O Si O O Si O O O O O O O O O Si O Si Si O O O O Si Si O O Si Hf O O O Hf Hf O O O Hf O Hf O Hf Hf O O Hf Hf O O O O Hf O O O O Hf Hf O Hf Hf O O O O O O O O O Hf Hf Hf Hf O O O O O Hf O O Hf O O O O Hf O O O Hf Hf O O O Hf O O O O Sr Ag Ag Ag Ag O O Sr Ag O Ag O", "tags": "1000101110101100011011011111001100111011010100010001010111100101000010001122121211112122222221222112121221121122111212221221111111121222112212211111111111111", "positions_angstrom": [[8.269, 0.346, 10.796], [0.514, 7.755, 8.286], [7.578, 5.099, 6.324], [5.448, 2.96, 7.678], [10.426, 10.023, 11.424], [6.96, 9.418, 6.107], [9.938, 7.64, 12.448], [9.522, 3.256, 12.783], [2.495, 0.613, 9.676], [1.35, 4.02, 5.74], [1.715, 9.159, 13.125], [0.034, 3.964, 6.724], [1.078, 1.321, 9.905], [4.318, 9.833, 12.995], [3.249, 5.728, 5.97], [6.077, 6.374, 8.578], [7.47, 6.648, 5.75], [10.011, 6.292, 10.201], [9.998, 0.918, 10.522], [3.808, 7.034, 6.734], [5.519, 3.118, 11.151], [6.086, 4.405, 11.95], [5.039, 7.69, 5.906], [7.166, 1.87, 14.28], [1.456, 6.04, 12.092], [6.612, 0.576, 13.421], [6.668, 2.359, 10.288], [5.638, 5.942, 11.649], [6.71, 7.757, 8.011], [0.316, 5.029, 7.916], [6.926, 0.785, 10.01], [2.98, 9.418, 12.137], [4.504, 6.445, 8.108], [2.979, 3.756, 7.811], [0.02, 3.227, 14.081], [2.935, 0.188, 11.171], [9.536, 4.88, 12.34], [4.164, 3.02, 8.635], [10.356, 6.16, 11.811], [8.187, 1.385, 15.434], [4.05, 3.232, 5.487], [2.057, 6.14, 9.618], [5.555, 2.891, 6.072], [0.115, 9.182, 12.804], [9.461, 0.794, 8.918], [3.743, 1.508, 9.044], [9.966, 0.881, 7.389], [5.869, 10.372, 10.939], [0.534, 10.145, 7.076], [2.902, 4.169, 6.22], [2.411, 9.718, 8.816], [6.258, 6.384, 10.165], [6.595, 4.036, 5.56], [4.857, 2.001, 12.136], [0.008, 2.388, 7.112], [8.015, 2.877, 13.304], [6.322, 7.076, 12.539], [4.028, 5.847, 11.553], [3.011, 8.1, 11.203], [0.559, 6.25, 8.927], [9.084, 4.483, 6.159], [5.354, 0.454, 12.403], [1.488, 8.949, 7.73], [4.502, 3.745, 10.039], [8.576, 0.774, 6.579], [6.12, 1.372, 5.897], [6.996, 5.216, 7.86], [7.029, 0.372, 6.833], [2.661, 6.528, 11.082], [2.605, 8.134, 6.844], [6.599, 0.377, 8.458], [6.583, 7.89, 6.387], [5.011, 4.033, 15.951], [8.481, 3.697, 17.789], [6.55, 5.451, 23.504], [1.631, 0.203, 21.698], [4.28, 3.704, 19.373], [2.742, 8.95, 21.98], [8.234, 1.939, 19.884], [9.408, 3.701, 21.5], [3.099, 5.424, 19.849], [9.195, 10.236, 15.972], [8.41, 0.316, 17.877], [9.658, 3.7, 19.459], [4.108, 1.953, 23.469], [1.795, 8.933, 18.137], [0.156, 0.199, 23.086], [4.161, 0.203, 21.504], [9.357, 1.952, 23.46], [2.745, 1.952, 21.989], [7.992, 5.45, 21.977], [9.355, 5.455, 23.456], [6.552, 8.946, 23.505], [3.039, 2.022, 19.775], [1.299, 1.951, 23.513], [5.407, 0.197, 23.089], [4.159, 3.7, 21.505], [0.315, 8.984, 19.58], [3.231, 7.556, 17.731], [6.878, 3.698, 21.698], [4.38, 7.168, 19.372], [5.405, 7.198, 23.083], [7.848, 8.867, 16.173], [5.406, 3.699, 23.09], [7.994, 1.95, 21.982], [8.282, 5.366, 19.877], [0.281, 5.291, 19.243], [1.628, 3.701, 21.699], [5.908, 3.562, 17.833], [2.952, 8.92, 19.878], [9.406, 7.199, 21.493], [6.878, 0.199, 21.695], [8.365, 7.062, 17.995], [5.536, 1.932, 19.674], [6.976, 1.877, 18.3], [0.153, 3.7, 23.088], [6.994, 8.906, 18.17], [2.742, 5.452, 21.983], [1.298, 5.453, 23.507], [9.41, 0.204, 21.498], [8.251, 9.012, 19.79], [4.156, 7.198, 21.499], [6.551, 1.947, 23.509], [4.362, 0.189, 19.358], [5.877, 7.222, 17.863], [0.19, 1.974, 19.155], [9.716, 0.199, 19.4], [5.562, 5.403, 19.548], [3.466, 3.766, 17.376], [0.527, 7.367, 17.574], [3.079, 10.496, 17.805], [0.153, 7.2, 23.08], [5.478, 8.95, 19.621], [1.625, 7.201, 21.688], [4.108, 8.948, 23.455], [7.992, 8.949, 21.975], [7.019, 5.483, 18.173], [5.904, 0.202, 17.847], [6.876, 7.2, 21.688], [1.3, 8.947, 23.505], [9.826, 7.091, 19.335], [9.357, 8.951, 23.45], [4.107, 5.453, 23.46], [0.355, 10.293, 17.192], [3.799, 4.988, 14.703], [1.854, 1.924, 17.49], [6.652, 6.688, 14.599], [1.837, 4.31, 14.445], [3.788, 6.762, 15.865], [9.499, 3.681, 15.933], [9.849, 9.673, 14.113], [9.881, 2.273, 11.532], [7.781, 8.417, 11.104], [9.483, 7.08, 15.924], [6.551, 5.286, 16.13], [1.826, 5.403, 17.493], [5.88, 2.568, 14.961]]}, "structure_after_r2SCAN": {"cell_angstrom": [10.5, 10.5, 29.0], "elements": "O O Si O O O O Si Si O O Si O O O Si O O Si Si Si O O Si O O O Si O O Si Si O O O O O Si Si O O O Si Si O O Si O O Si O O O O O O O O O Si O Si Si O O O O Si Si O O Si Hf O O O Hf Hf O O O Hf O Hf O Hf Hf O O Hf Hf O O O O Hf O O O O Hf Hf O Hf Hf O O O O O O O O O Hf Hf Hf Hf O O O O O Hf O O Hf O O O O Hf O O O Hf Hf O O O Hf O O O O Sr Ag Ag Ag Ag O O Sr Ag O Ag O", "tags": "1000101110101100011011011111001100111011010100010001010111100101000010001122121211112122222221222112121221121122111212221221111111121222112212211111111111111", "positions_angstrom": [[8.3, 0.26, 10.804], [0.514, 7.755, 8.286], [7.578, 5.099, 6.324], [5.448, 2.96, 7.678], [10.538, 9.95, 11.282], [6.96, 9.418, 6.107], [10.001, 7.56, 12.394], [9.509, 3.161, 12.702], [2.507, 0.608, 9.666], [1.35, 4.02, 5.74], [1.696, 9.172, 13.141], [0.034, 3.964, 6.724], [1.095, 1.321, 9.871], [4.307, 9.794, 12.98], [3.249, 5.728, 5.97], [6.077, 6.374, 8.578], [7.47, 6.648, 5.75], [10.02, 6.173, 10.174], [10.02, 0.856, 10.48], [3.808, 7.034, 6.734], [5.559, 3.079, 11.135], [6.118, 4.352, 11.943], [5.039, 7.69, 5.906], [7.204, 1.667, 14.174], [1.449, 5.922, 12.053], [6.659, 0.388, 13.264], [6.703, 2.278, 10.314], [5.63, 5.882, 11.642], [6.71, 7.757, 8.011], [0.316, 5.029, 7.916], [6.961, 0.7, 10.008], [2.963, 9.382, 12.129], [4.504, 6.445, 8.108], [2.979, 3.756, 7.811], [0.051, 3.018, 13.944], [2.947, 0.157, 11.163], [9.524, 4.8, 12.342], [4.164, 3.02, 8.635], [10.351, 6.063, 11.762], [8.189, 1.152, 15.34], [4.05, 3.232, 5.487], [2.067, 6.145, 9.588], [5.555, 2.891, 6.072], [0.145, 9.113, 12.655], [9.461, 0.794, 8.918], [3.743, 1.508, 9.044], [9.966, 0.881, 7.389], [5.843, 10.324, 10.898], [0.534, 10.145, 7.076], [2.902, 4.169, 6.22], [2.411, 9.718, 8.816], [6.218, 6.319, 10.166], [6.595, 4.036, 5.56], [4.858, 1.973, 12.126], [0.008, 2.388, 7.112], [8.022, 2.731, 13.25], [6.201, 6.955, 12.661], [4.013, 5.778, 11.525], [2.959, 8.045, 11.239], [0.559, 6.25, 8.927], [9.084, 4.483, 6.159], [5.297, 0.422, 12.327], [1.488, 8.949, 7.73], [4.533, 3.708, 10.038], [8.576, 0.774, 6.579], [6.12, 1.372, 5.897], [6.996, 5.216, 7.86], [7.029, 0.372, 6.833], [2.656, 6.459, 11.069], [2.605, 8.134, 6.844], [6.599, 0.377, 8.458], [6.583, 7.89, 6.387], [5.003, 3.739, 15.708], [8.451, 3.335, 17.547], [6.542, 5.064, 23.225], [1.623, -0.184, 21.419], [4.269, 3.33, 19.101], [2.734, 8.563, 21.701], [8.234, 1.563, 19.601], [9.399, 3.315, 21.22], [3.077, 5.046, 19.547], [9.164, 9.938, 15.774], [8.394, -0.103, 17.651], [9.653, 3.337, 19.195], [4.099, 1.566, 23.189], [1.783, 8.573, 17.852], [0.147, -0.187, 22.806], [4.153, -0.183, 21.225], [9.348, 1.566, 23.18], [2.736, 1.566, 21.71], [7.984, 5.064, 21.697], [9.346, 5.069, 23.176], [6.543, 8.559, 23.226], [3.037, 1.636, 19.481], [1.29, 1.564, 23.233], [5.398, -0.189, 22.81], [4.15, 3.313, 21.226], [0.308, 8.649, 19.3], [3.194, 7.189, 17.423], [6.869, 3.312, 21.418], [4.339, 6.782, 19.084], [5.397, 6.811, 22.803], [7.817, 8.543, 15.853], [5.397, 3.312, 22.811], [7.985, 1.563, 21.703], [8.265, 5.003, 19.598], [0.239, 4.952, 18.973], [1.62, 3.314, 21.42], [5.882, 3.198, 17.59], [2.946, 8.529, 19.585], [9.397, 6.813, 21.214], [6.87, -0.187, 21.416], [8.331, 6.707, 17.7], [5.541, 1.545, 19.405], [6.957, 1.508, 18.026], [0.145, 3.314, 22.809], [6.962, 8.525, 17.931], [2.734, 5.066, 21.703], [1.289, 5.067, 23.227], [9.401, -0.182, 21.218], [8.256, 8.591, 19.521], [4.148, 6.812, 21.219], [6.542, 1.56, 23.229], [4.354, -0.181, 19.08], [5.843, 6.846, 17.582], [0.178, 1.605, 18.843], [9.713, -0.147, 19.17], [5.543, 5.039, 19.28], [3.448, 3.423, 17.108], [0.474, 7.042, 17.311], [3.072, 10.121, 17.527], [0.145, 6.814, 22.801], [5.474, 8.569, 19.348], [1.616, 6.814, 21.409], [4.1, 8.562, 23.176], [7.984, 8.563, 21.695], [6.997, 5.104, 17.911], [5.894, -0.175, 17.571], [6.868, 6.813, 21.408], [1.291, 8.561, 23.226], [9.776, 6.765, 19.068], [9.349, 8.565, 23.171], [4.098, 5.067, 23.181], [0.37, 9.925, 16.839], [3.848, 4.656, 14.366], [1.866, 1.552, 17.18], [6.762, 6.837, 14.813], [1.893, 4.007, 14.189], [3.513, 6.324, 15.582], [9.58, 3.469, 15.786], [9.65, 9.635, 13.794], [9.867, 2.218, 11.443], [7.632, 8.771, 12.177], [9.54, 6.438, 15.698], [6.56, 4.915, 15.853], [1.696, 4.943, 17.236], [5.844, 2.226, 14.803]]}, "run_times": ["melt and quench of 2 cells with the learned potential PET-MAD, 64 runs (157 atoms): 2,708 to 5,599 s each on 4 vCPUs (AMD EPYC, Intel Xeon).", "r²SCAN relaxation, 125 runs (157 atoms): 108 to 845 s each on 16 vCPUs (AMD EPYC, Intel Xeon).", "HSE06 single point, 4 runs (157 atoms): 424 to 968 s each on 16 vCPUs (AMD EPYC, Intel Xeon)."]}